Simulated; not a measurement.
{"formula": "InGa3N4", "space_group": "P-43m", "property": "Raman spectrum", "method": {"name": "harmonic modes at Γ, from force constants, Born charges and Raman tensors by perturbation theory in r²SCAN, with Placzek's formula for a powder's areas at 532 nm and 300 K, off resonance", "program": "The DFT code, with our own scripts for the modes, their symmetries and their areas", "known_error": "In our tests on 40 insulators, half of 110 measured Raman lines were met within 1.4%, and nine in ten within 7%; the line of largest area was the one that is measured strongest in 8 of 10 crystals (whose spectra we took from memory), and no efficiency was set against a measured one."}, "notes": ["Strongest means of largest area. Widths aren't calculated, and a narrow line may stand taller.", "Only a few kinds of bond are examined in naming a mode's motion, so it may also stretch others.", "The remaining notes are on the crystal's structure and ground state.", "The gap in r²SCAN is typically 20 to 30% too narrow, by our tests."], "caution": "Some of these results are doubtful; see the notes after them.", "values": {"lines_allowed_by_symmetry": 6, "strongest_line_cm-1": 516, "strongest_line_percent_of_area": 44, "strongest_line_efficiency_1e-9_per_cm_per_sr": 210, "total_efficiency_1e-9_per_cm_per_sr": 470, "lines": [{"frequency_cm-1": 153, "symmetry": "T2", "area_percent_of_strongest": 23, "kinetic_energy_and_motion": "In 52%, Ga 41%"}, {"frequency_cm-1": 317, "symmetry": "T2", "area_percent_of_strongest": 4, "kinetic_energy_and_motion": "Ga 87%"}, {"frequency_cm-1": 516, "symmetry": "T2", "area_percent_of_strongest": 100, "kinetic_energy_and_motion": "N 84%; stretches Ga–N"}, {"frequency_cm-1": 597, "symmetry": "T2", "area_percent_of_strongest": 33, "kinetic_energy_and_motion": "N 94%"}, {"frequency_cm-1": 646, "symmetry": "E", "area_percent_of_strongest": "<1", "kinetic_energy_and_motion": "N 100%; stretches Ga–N"}, {"frequency_cm-1": 671, "symmetry": "A1", "area_percent_of_strongest": 66, "kinetic_energy_and_motion": "N 100%"}], "optical_modes_by_where_symmetry_allows_them": {"Raman": "A1 + E", "Raman and infrared": "4T2", "neither Raman nor infrared": "2T1"}, "mean_electronic_permittivity": 6.15}, "structure": {"cell": {"a": 4.623}, "sites": [["In", "1a", 0, 0, 0], ["Ga", "3c", 0, 0.5, 0.5], ["N", "4e", 0.2645, 0.2645, 0.2645]], "relaxed_in": "r²SCAN", "starting_structure": "a calculated one from the Alexandria database"}, "ground_state": {"method": "r²SCAN", "program": "dft", "energy_above_hull_meV_per_atom": 55, "magnetic_order": "none"}, "notes_on_the_results": {"notes": ["The line at 671 cm⁻¹ is 66% as strong as the strongest, so the calculation's error could make them change places.", "With a least direct gap of only 1.37 eV in r²SCAN, the Raman strengths are rough, and in our test a gap of 1.2 eV gave ZnO the wrong strongest line. They grow fast as a gap narrows, so any error in the gap shows in them, and a laser of 2.33 eV that is near the real gap, or above it, gives other strengths, by resonance.", "Polar modes are given at their transverse frequencies, with only the Raman area that is scattered within about 15 cm⁻¹ of those. Their longitudinal and oblique waves scatter at other frequencies, up to 688 cm⁻¹, and are left out of the lines, the total and the shares.", "A separate calculation of its harmonic spectrum, by frozen waves, found no imaginary mode at its own wavevectors."]}, "run_times": {"this_property": ["r²SCAN DFPT Γ-point phonons, permittivity and Born charges with their ground state (8 atoms, 256 k-points, further k-points of its own for the field's response): 55 s on 4 vCPUs (Intel Xeon 6975P-C).", "r²SCAN DFPT Raman tensors and χ⁽²⁾ with their ground state (8 atoms, 5×5×5 k-mesh, 9×9×9 k-mesh for the density and further k-points of its own for the field's response): 80 s on 16 vCPUs (AMD EPYC).", "Together these used 25 vCPU-minutes."]}}